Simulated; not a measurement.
{"formula": "RbCoMoCl6", "space_group": "C2", "property": "band gap", "method": {"name": "HSE06, without phonons or spin–orbit coupling", "program": "dft", "known_error": "In our tests on 44 magnetic insulators of 3d metals, HSE06 missed the measured gap, mostly an edge of absorption, by 0.7 eV on average, and was usually too wide."}, "notes": ["The least direct gap is taken within one spin.", "HSE06's band edges were sought on its k-mesh, at points where the ground state's bands lie at or near their edges, and where its own levels pointed to a narrower gap. So a place that symmetry doesn't fix is usually taken from those bands, and is only rough.", "Excitations within a partly filled d shell can absorb light far below this gap.", "An atomic sphere holds only a third to three quarters of a 4d or 5d ion's spin.", "Coordinates of k are in the reciprocal axes of the conventional cell.", "The remaining notes are on the crystal's structure and ground state.", "The crystal's structure is within 0.1 Å of space group P312.", "r²SCAN+U+rVV10 can choose the wrong magnetic order, or give one to a crystal that really has none.", "With a U, an order of the d orbitals can distort a crystal far more than it really does."], "caution": "Some of these results are doubtful; see the notes after them.", "structure": {"cell": {"a": 6.314, "b": 11.01, "c": 7.334, "beta": 90.04}, "sites": [["Rb", "2a", 0, 0, 0], ["Co", "2b", 0, 0.667, 0.5], ["Mo", "2b", 0, 0.3339, 0.5], ["Cl", "4c", 0.1334, 0.5015, 0.6922], ["Cl", "4c", 0.1778, 0.819, 0.6897], ["Cl", "4c", 0.1817, 0.1809, 0.691]], "relaxed_in": "r²SCAN+U+rVV10 (U = 2.3 eV on Co and 2.7 eV on Mo)", "starting_structure": "a calculated one from the Alexandria database"}, "values": {"band_gap_eV": 3.3, "gap_type": "indirect, but nearly direct", "valence_top_at": "zone-boundary point k = (0, 1, 0)", "conduction_bottom_at": "near k = (0.66, 0, 0.29)", "least_direct_gap_eV": 3.33, "least_direct_gap_at": "zone-boundary point k = (0, 1, 0)", "sizes_of_the_largest_moments_within_atomic_spheres_μB": {"Co": 2.68, "Mo": 2.12}}, "ground_state": {"method": "r²SCAN+U+rVV10", "program": "dft", "energy_above_hull_meV_per_atom": 24, "band_gap_eV": 2.89, "magnetic_order": "ferrimagnetic"}, "notes_on_the_results": {"notes": ["Both edges belong to the spin of the negative moments.", "HSE06's state is the lower of two that were found with the d or f orbitals filled differently, by 3 meV per atom.", "The remaining notes are on the crystal's structure and ground state.", "The crystal's relaxation began in space group P312 with 9 atoms in the primitive cell, and didn't keep that symmetry.", "The gap in r²SCAN+U+rVV10 may be too narrow, but a U on Mo or W can also open a gap in a crystal that is really a metal."]}, "run_times": {"this_property": ["HSE06 single point with band energies, 2 runs (9 atoms, 36 k-points, bands at 6 k-points, spin-polarised): 77 to 89 s each on 16 vCPUs (Intel Xeon).", "PBEsol+U single point, 2 runs (9 atoms, 12 k-points, spin-polarised): 4 to 5 s each on 4 vCPUs (AMD EPYC).", "PBEsol+U search for the lowest filling of the orbitals (9 atoms, 12 k-points, spin-polarised, light settings): 12 s on 4 vCPUs (AMD EPYC).", "Together these used 46 vCPU-minutes."]}}